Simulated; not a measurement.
{"material": "amorphous Al₀.₆B₀.₄O₁.₅ on GaN", "family": "amorphous insulators on GaN and silicon carbide", "design": {"channel": "GaN", "host": "Al", "guest": "B", "share": 0.4, "nitrogen": 0}, "what": "one periodic stack of amorphous Al₀.₆B₀.₄O₁.₅ and GaN(0001), with two interfaces", "formula": "Al31Ga120B21H18N120O87", "method": "Quenched from the melt with the learned potential PET-MAD, and partly relaxed in r²SCAN with the channel's inner planes held. The barriers use this stack's line-up, HSE06 edges for the channel, and dielectric-dependent PBE0 edges for the vibrating glass. The channel is two mirrored halves, whose backs are capped with hydrogen and face each other across a gap.", "check_against_measurements": {"summary": "Barriers for holes were compared with 18 photoemission values from three groups, mostly of simple oxides on GaN. A change of insulator within one group's values was 0.63 eV off, against 1.03 eV for predicting no change, but among the metal oxides alone it was hardly better than predicting no change. Barriers for electrons failed the same check (1.6 eV off, no better than no change), and oxynitrides, the interface's own dipole and the other properties are unchecked.", "properties": {"barrier for holes": {"bar": "missed, with an error in a change of 0.63 eV, where 0.5 was allowed and predicting no change gives 1.03", "least_change_taken_as_resolved": "0.65 eV"}}, "failed": {"barrier for electrons": "an error in a change of 1.63 eV, against a bar of 0.50 and 1.60 for predicting no change"}}, "known_limit": "Against 12 measured cases on GaN and SiC, ten of this method's conduction edges were within about 0.8 eV, as often high as low. MgO's was about 3 eV too low, and that of an oxide of Al and Ti 1.5 eV too high. So a change in the barrier for electrons between insulators was no better than predicting none.", "caveats": ["By our own rule, a cell is partly crystallised if its cations' strongest Bragg peak is over half a perfect crystal's. Glassy ones have 0.15 to 0.4 of it, and some lie between.", "The hybrid's gaps of these glasses can miss those of real films by about 2 eV either way. Silica's is 9.9 eV against a measured 8.9 (Afanas'ev and Stesmans, 2000), and MgO's barriers on GaN are 2.3 eV for holes and 0.1 for electrons, against a measured 1.2 and 2.8 (Supardan and colleagues, 2019)."], "against_photoemission": "This very pair wasn't compared. In the check's Al₂O₃ on GaN, the insulator's conduction edge over the channel's valence edge is 0.13 eV above the median of 3 series of measurements (whose values span 0.8 eV), and the barrier for holes is within 0.1 eV of the median of 2 series of measurements (whose values span 0.8 eV). In the check's Al₀.₆₄Ti₀.₃₆O₁.₆₈ on GaN, the insulator's conduction edge over the channel's valence edge is 1.55 eV above one group's measured value, and the barrier for holes is 0.66 eV above one group's measured value. This design may miss by another amount.", "quench_ps": 13.8, "partly_crystallised": false, "strongest_bragg_peak_of_the_cations": 0.163, "barriers_ev": {"electrons": 4.061, "holes": 1.109}, "r2scan_gap_at_one_k_point_ev": 1.411, "largest_force_left_ev_angstrom": 0.088, "structure_from_learned_potential": {"lattice_angstrom": [[9.567, 5.524, 0.0], [-9.567, 5.524, 0.0], [0.0, 0.0, 47.247]], "sites_fractional": [["Ga", 0.0028, 0.4962, 0.5923], ["Ga", 0.1673, 0.8229, 0.5973], ["Ga", 0.9948, 0.9998, 0.5953], ["Ga", 0.1677, 0.3317, 0.5921], ["Ga", 0.3382, 0.6633, 0.5902], ["Ga", 0.3259, 0.1724, 0.5948], ["Ga", 0.5096, 0.4946, 0.5952], ["Ga", 0.6611, 0.8266, 0.595], ["Ga", 0.499, 0.0006, 0.587], ["Ga", 0.6707, 0.3353, 0.5933], ["Ga", 0.8363, 0.6694, 0.5954], ["Ga", 0.8345, 0.1602, 0.5924], ["N", 0.169, 0.6622, 0.5792], ["N", 0.3295, 0.0005, 0.5835], ["N", 0.1599, 0.1628, 0.5791], ["N", 0.3411, 0.4948, 0.5797], ["N", 0.4996, 0.8348, 0.5789], ["N", 0.5003, 0.3255, 0.58], ["N", 0.6685, 0.6648, 0.5807], ["N", 0.8255, 0.9896, 0.5797], ["N", 0.6686, 0.1669, 0.5804], ["N", 0.8374, 0.5023, 0.5807], ["N", 0.0074, 0.8364, 0.5822], ["N", 0.0001, 0.3292, 0.5791], ["Ga", 0.1665, 0.6665, 0.5384], ["Ga", 0.3301, 1.0, 0.5392], ["Ga", 0.165, 0.1657, 0.5386], ["Ga", 0.3348, 0.4982, 0.5386], ["Ga", 0.5009, 0.8325, 0.5375], ["Ga", 0.4996, 0.3326, 0.539], ["Ga", 0.6669, 0.6662, 0.5395], ["Ga", 0.8325, 0.9977, 0.5389], ["Ga", 0.6687, 0.1686, 0.5381], ["Ga", 0.8342, 0.5015, 0.539], ["Ga", 0.0012, 0.8342, 0.5402], ["Ga", 0.0006, 0.3331, 0.5382], ["N", 0.0, 0.5, 0.5253], ["N", 0.1667, 0.8333, 0.5253], ["N", 0.0, 0.0, 0.5253], ["N", 0.1667, 0.3333, 0.5253], ["N", 0.3333, 0.6667, 0.5253], ["N", 0.3333, 0.1667, 0.5253], ["N", 0.5, 0.5, 0.5253], ["N", 0.6667, 0.8333, 0.5253], ["N", 0.5, 0.0, 0.5253], ["N", 0.6667, 0.3333, 0.5253], ["N", 0.8333, 0.6667, 0.5253], ["N", 0.8333, 0.1667, 0.5253], ["Ga", 0.0, 0.5, 0.4839], ["Ga", 0.1667, 0.8333, 0.4839], ["Ga", 0.0, 0.0, 0.4839], ["Ga", 0.1667, 0.3333, 0.4839], ["Ga", 0.3333, 0.6667, 0.4839], ["Ga", 0.3333, 0.1667, 0.4839], ["Ga", 0.5, 0.5, 0.4839], ["Ga", 0.6667, 0.8333, 0.4839], ["Ga", 0.5, 0.0, 0.4839], ["Ga", 0.6667, 0.3333, 0.4839], ["Ga", 0.8333, 0.6667, 0.4839], ["Ga", 0.8333, 0.1667, 0.4839], ["N", 0.1667, 0.6667, 0.4704], ["N", 0.3333, 1.0, 0.4704], ["N", 0.1667, 0.1667, 0.4704], ["N", 0.3333, 0.5, 0.4704], ["N", 0.5, 0.8333, 0.4704], ["N", 0.5, 0.3333, 0.4704], ["N", 0.6667, 0.6667, 0.4704], ["N", 0.8333, 1.0, 0.4704], ["N", 0.6667, 0.1667, 0.4704], ["N", 0.8333, 0.5, 0.4704], ["N", 0.0, 0.8333, 0.4704], ["N", 1.0, 0.3333, 0.4704], ["Ga", 0.1667, 0.6667, 0.4289], ["Ga", 0.3333, 1.0, 0.4289], ["Ga", 0.1667, 0.1667, 0.4289], ["Ga", 0.3333, 0.5, 0.4289], ["Ga", 0.5, 0.8333, 0.4289], ["Ga", 0.5, 0.3333, 0.4289], ["Ga", 0.6667, 0.6667, 0.4289], ["Ga", 0.8333, 1.0, 0.4289], ["Ga", 0.6667, 0.1667, 0.4289], ["Ga", 0.8333, 0.5, 0.4289], ["Ga", 0.0, 0.8333, 0.4289], ["Ga", 1.0, 0.3333, 0.4289], ["N", 0.0, 0.5, 0.4154], ["N", 0.1667, 0.8333, 0.4154], ["N", 0.0, 0.0, 0.4154], ["N", 0.1667, 0.3333, 0.4154], ["N", 0.3333, 0.6667, 0.4154], ["N", 0.3333, 0.1667, 0.4154], ["N", 0.5, 0.5, 0.4154], ["N", 0.6667, 0.8333, 0.4154], ["N", 0.5, 0.0, 0.4154], ["N", 0.6667, 0.3333, 0.4154], ["N", 0.8333, 0.6667, 0.4154], ["N", 0.8333, 0.1667, 0.4154], ["Ga", 0.0, 0.5, 0.374], ["Ga", 0.1667, 0.8333, 0.374], ["Ga", 0.0, 0.0, 0.374], ["Ga", 0.1667, 0.3333, 0.374], ["Ga", 0.3333, 0.6667, 0.374], ["Ga", 0.3333, 0.1667, 0.374], ["Ga", 0.5, 0.5, 0.374], ["Ga", 0.6667, 0.8333, 0.374], ["Ga", 0.5, 0.0, 0.374], ["Ga", 0.6667, 0.3333, 0.374], ["Ga", 0.8333, 0.6667, 0.374], ["Ga", 0.8333, 0.1667, 0.374], ["N", 0.1667, 0.6667, 0.3604], ["N", 0.3333, 1.0, 0.3604], ["N", 0.1667, 0.1667, 0.3604], ["N", 0.3333, 0.5, 0.3604], ["N", 0.5, 0.8333, 0.3604], ["N", 0.5, 0.3333, 0.3604], ["N", 0.6667, 0.6667, 0.3604], ["N", 0.8333, 1.0, 0.3604], ["N", 0.6667, 0.1667, 0.3604], ["N", 0.8333, 0.5, 0.3604], ["N", 0.0, 0.8333, 0.3604], ["N", 1.0, 0.3333, 0.3604], ["H", 0.3333, 1.0, 0.3388], ["H", 0.1667, 0.1667, 0.3388], ["H", 0.3333, 0.5, 0.3388], ["H", 0.5, 0.8333, 0.3388], ["H", 0.6667, 0.6667, 0.3388], ["H", 0.6667, 0.1667, 0.3388], ["H", 0.8333, 0.5, 0.3388], ["H", 0.0, 0.8333, 0.3388], ["H", 1.0, 0.3333, 0.3388], ["Ga", 0.004, 0.5022, 0.0023], ["Ga", 0.1726, 0.8349, 0.0011], ["Ga", 0.0157, 0.9993, 0.997], ["Ga", 0.1616, 0.3281, 0.0021], ["Ga", 0.3342, 0.6647, 0.0022], ["Ga", 0.3415, 0.1702, 0.9992], ["Ga", 0.5041, 0.5002, 0.9975], ["Ga", 0.6757, 0.835, 0.9989], ["Ga", 0.5072, 0.0007, 0.001], ["Ga", 0.6771, 0.3394, 0.0012], ["Ga", 0.8411, 0.6695, 0.999], ["Ga", 0.8411, 0.1664, 0.003], ["N", 0.1703, 0.6682, 0.0149], ["N", 0.3418, 0.005, 0.014], ["N", 0.1753, 0.1701, 0.0134], ["N", 0.3353, 0.4964, 0.012], ["N", 0.5039, 0.8311, 0.0139], ["N", 0.5063, 0.3373, 0.0126], ["N", 0.6687, 0.6643, 0.012], ["N", 0.8467, 0.0004, 0.0134], ["N", 0.6724, 0.1683, 0.0133], ["N", 0.8391, 0.5027, 0.0151], ["N", 0.0066, 0.8344, 0.0139], ["N", 0.0012, 0.3352, 0.016], ["Ga", 0.1668, 0.6673, 0.0558], ["Ga", 0.3344, 0.001, 0.055], ["Ga", 0.1671, 0.1659, 0.0547], ["Ga", 0.3342, 0.4993, 0.0547], ["Ga", 0.5011, 0.8332, 0.0551], ["Ga", 0.5003, 0.334, 0.0544], ["Ga", 0.667, 0.6662, 0.054], ["Ga", 0.8358, 0.9991, 0.0546], ["Ga", 0.6671, 0.167, 0.0552], ["Ga", 0.8341, 0.501, 0.0555], ["Ga", 0.0005, 0.8338, 0.0547], ["Ga", 1.0, 0.3338, 0.0564], ["N", 0.0, 0.5, 0.0685], ["N", 0.1667, 0.8333, 0.0685], ["N", 0.0, 0.0, 0.0685], ["N", 0.1667, 0.3333, 0.0685], ["N", 0.3333, 0.6667, 0.0685], ["N", 0.3333, 0.1667, 0.0685], ["N", 0.5, 0.5, 0.0685], ["N", 0.6667, 0.8333, 0.0685], ["N", 0.5, 0.0, 0.0685], ["N", 0.6667, 0.3333, 0.0685], ["N", 0.8333, 0.6667, 0.0685], ["N", 0.8333, 0.1667, 0.0685], ["Ga", 0.0, 0.5, 0.1099], ["Ga", 0.1667, 0.8333, 0.1099], ["Ga", 0.0, 0.0, 0.1099], ["Ga", 0.1667, 0.3333, 0.1099], ["Ga", 0.3333, 0.6667, 0.1099], ["Ga", 0.3333, 0.1667, 0.1099], ["Ga", 0.5, 0.5, 0.1099], ["Ga", 0.6667, 0.8333, 0.1099], ["Ga", 0.5, 0.0, 0.1099], ["Ga", 0.6667, 0.3333, 0.1099], ["Ga", 0.8333, 0.6667, 0.1099], ["Ga", 0.8333, 0.1667, 0.1099], ["N", 0.1667, 0.6667, 0.1235], ["N", 0.3333, 1.0, 0.1235], ["N", 0.1667, 0.1667, 0.1235], ["N", 0.3333, 0.5, 0.1235], ["N", 0.5, 0.8333, 0.1235], ["N", 0.5, 0.3333, 0.1235], ["N", 0.6667, 0.6667, 0.1235], ["N", 0.8333, 1.0, 0.1235], ["N", 0.6667, 0.1667, 0.1235], ["N", 0.8333, 0.5, 0.1235], ["N", 0.0, 0.8333, 0.1235], ["N", 1.0, 0.3333, 0.1235], ["Ga", 0.1667, 0.6667, 0.1649], ["Ga", 0.3333, 1.0, 0.1649], ["Ga", 0.1667, 0.1667, 0.1649], ["Ga", 0.3333, 0.5, 0.1649], ["Ga", 0.5, 0.8333, 0.1649], ["Ga", 0.5, 0.3333, 0.1649], ["Ga", 0.6667, 0.6667, 0.1649], ["Ga", 0.8333, 1.0, 0.1649], ["Ga", 0.6667, 0.1667, 0.1649], ["Ga", 0.8333, 0.5, 0.1649], ["Ga", 0.0, 0.8333, 0.1649], ["Ga", 1.0, 0.3333, 0.1649], ["N", 0.0, 0.5, 0.1785], ["N", 0.1667, 0.8333, 0.1785], ["N", 0.0, 0.0, 0.1785], ["N", 0.1667, 0.3333, 0.1785], ["N", 0.3333, 0.6667, 0.1785], ["N", 0.3333, 0.1667, 0.1785], ["N", 0.5, 0.5, 0.1785], ["N", 0.6667, 0.8333, 0.1785], ["N", 0.5, 0.0, 0.1785], ["N", 0.6667, 0.3333, 0.1785], ["N", 0.8333, 0.6667, 0.1785], ["N", 0.8333, 0.1667, 0.1785], ["Ga", 0.0, 0.5, 0.2199], ["Ga", 0.1667, 0.8333, 0.2199], ["Ga", 0.0, 0.0, 0.2199], ["Ga", 0.1667, 0.3333, 0.2199], ["Ga", 0.3333, 0.6667, 0.2199], ["Ga", 0.3333, 0.1667, 0.2199], ["Ga", 0.5, 0.5, 0.2199], ["Ga", 0.6667, 0.8333, 0.2199], ["Ga", 0.5, 0.0, 0.2199], ["Ga", 0.6667, 0.3333, 0.2199], ["Ga", 0.8333, 0.6667, 0.2199], ["Ga", 0.8333, 0.1667, 0.2199], ["N", 0.1667, 0.6667, 0.2334], ["N", 0.3333, 1.0, 0.2334], ["N", 0.1667, 0.1667, 0.2334], ["N", 0.3333, 0.5, 0.2334], ["N", 0.5, 0.8333, 0.2334], ["N", 0.5, 0.3333, 0.2334], ["N", 0.6667, 0.6667, 0.2334], ["N", 0.8333, 1.0, 0.2334], ["N", 0.6667, 0.1667, 0.2334], ["N", 0.8333, 0.5, 0.2334], ["N", 0.0, 0.8333, 0.2334], ["N", 1.0, 0.3333, 0.2334], ["H", 0.3333, 1.0, 0.255], ["H", 0.1667, 0.1667, 0.255], ["H", 0.3333, 0.5, 0.255], ["H", 0.5, 0.8333, 0.255], ["H", 0.6667, 0.6667, 0.255], ["H", 0.6667, 0.1667, 0.255], ["H", 0.8333, 0.5, 0.255], ["H", 0.0, 0.8333, 0.255], ["H", 1.0, 0.3333, 0.255], ["B", 0.2996, 0.8791, 0.8993], ["Al", 0.3798, 0.2583, 0.6891], ["O", 0.1517, 0.3325, 0.8121], ["B", 0.8818, 0.6837, 0.6588], ["O", 0.4336, 0.2944, 0.7256], ["O", 0.9292, 0.7928, 0.6793], ["Al", 0.2635, 0.551, 0.7507], ["Al", 0.0927, 0.2089, 0.8402], ["O", 0.1611, 0.7972, 0.7771], ["O", 0.0757, 0.2888, 0.871], ["O", 0.5974, 0.7258, 0.7473], ["O", 0.5139, 0.5054, 0.8209], ["O", 0.5307, 0.8794, 0.7126], ["B", 0.5984, 0.6572, 0.8208], ["Al", 0.1561, 0.4925, 0.9459], ["O", 0.0998, 0.4228, 0.7593], ["Al", 0.1172, 0.9175, 0.6994], ["B", 0.5278, 0.603, 0.7338], ["O", 0.0063, 0.5005, 0.9627], ["O", 0.2566, 0.7118, 0.8248], ["O", 0.5964, 0.5308, 0.7298], ["Al", 0.8531, 0.6784, 0.8013], ["Al", 0.0176, 0.3626, 0.7909], ["O", 0.3894, 0.5591, 0.7241], ["O", 0.3012, 0.6548, 0.9625], ["O", 0.4007, 0.9842, 0.7265], ["O", 0.7369, 0.7122, 0.8183], ["O", 0.2801, 0.974, 0.9134], ["O", 0.0956, 0.3208, 0.9645], ["O", 0.4253, 0.8545, 0.7785], ["O", 0.039, 0.0398, 0.8267], ["O", 0.2525, 0.824, 0.8741], ["B", 0.0609, 0.8068, 0.7603], ["O", 0.2692, 0.6962, 0.7328], ["Al", 0.7318, 0.3874, 0.89], ["O", 0.0961, 0.0183, 0.9624], ["Al", 0.2867, 0.1305, 0.7399], ["O", 0.9847, 0.9712, 0.707], ["O", 0.762, 0.4893, 0.8021], ["O", 0.1961, 0.7658, 0.6322], ["Al", 0.9943, 0.0981, 0.7309], ["O", 0.5977, 0.848, 0.8779], ["Al", 0.9113, 0.1972, 0.8903], ["O", 0.2884, 0.4538, 0.929], ["B", 0.1635, 0.0499, 0.8331], ["O", 0.4652, 0.6909, 0.673], ["O", 0.5334, 0.314, 0.6698], ["B", 0.9791, 0.2185, 0.9493], ["Al", 0.3381, 0.4205, 0.8022], ["O", 0.9904, 0.6898, 0.8238], ["O", 0.8275, 0.2713, 0.7724], ["O", 0.9527, 0.4074, 0.8188], ["O", 0.2967, 0.2186, 0.6307], ["O", 0.8874, 0.5201, 0.911], ["Al", 0.2327, 0.0114, 0.9462], ["O", 0.5318, 0.7297, 0.823], ["O", 0.3768, 0.8188, 0.9138], ["Al", 0.6032, 0.3982, 0.8286], ["Al", 0.1682, 0.8054, 0.8147], ["Al", 0.86, 0.416, 0.6536], ["O", 0.9823, 0.0464, 0.6319], ["O", 0.3564, 0.6396, 0.6287], ["Al", 0.3126, 0.8554, 0.753], ["O", 0.3838, 0.175, 0.9594], ["O", 0.8606, 0.7158, 0.6325], ["B", 0.7062, 0.972, 0.8847], ["Al", 0.4053, 0.7319, 0.8025], ["O", 0.6544, 0.3671, 0.7478], ["Al", 0.8034, 0.1761, 0.7411], ["Al", 0.7136, 0.3413, 0.7796], ["B", 0.9768, 0.4729, 0.8956], ["O", 0.6943, 0.3749, 0.9623], ["O", 0.3629, 0.0965, 0.7699], ["O", 0.5569, 0.4706, 0.6315], ["Al", 0.8653, 0.5201, 0.9482], ["O", 0.748, 0.4477, 0.8548], ["B", 0.1958, 0.7551, 0.6613], ["O", 0.5263, 0.9757, 0.9615], ["Al", 0.3637, 0.8302, 0.9504], ["B", 0.9275, 0.2385, 0.6884], ["B", 0.5265, 0.0014, 0.7207], ["B", 0.2595, 0.3008, 0.6457], ["Al", 0.5322, 0.329, 0.9442], ["O", 0.8816, 0.3235, 0.6801], ["O", 0.5883, 0.3331, 0.9107], ["O", 0.6923, 0.8582, 0.9616], ["O", 0.9938, 0.198, 0.9225], ["B", 0.3647, 0.2807, 0.8636], ["O", 0.4821, 0.2902, 0.8542], ["O", 0.606, 0.7972, 0.6319], ["O", 0.6505, 0.1205, 0.7232], ["O", 0.1454, 0.1523, 0.7483], ["O", 0.8198, 0.0529, 0.8684], ["B", 0.4844, 0.714, 0.6455], ["O", 0.3469, 0.3626, 0.8822], ["O", 0.8733, 0.6659, 0.9622], ["Al", 0.6794, 0.8726, 0.7268], ["O", 0.0159, 0.4761, 0.6315], ["O", 0.8391, 0.1582, 0.6305], ["B", 0.5882, 0.3827, 0.6458], ["O", 0.2871, 0.331, 0.673], ["O", 0.485, 0.4651, 0.9554], ["O", 0.2562, 0.0916, 0.7015], ["O", 0.0311, 0.5507, 0.8686], ["O", 0.3127, 0.5944, 0.8765], ["O", 0.3489, 0.5662, 0.7839], ["O", 0.9309, 0.7606, 0.7694], ["O", 0.7427, 0.8337, 0.6962], ["B", 0.5654, 0.3967, 0.7348], ["O", 0.9565, 0.1551, 0.6717], ["B", 0.4318, 0.5247, 0.9348], ["Al", 0.2256, 0.4161, 0.8916], ["O", 0.9516, 0.2297, 0.7171], ["O", 0.7119, 0.0375, 0.9111], ["Al", 0.4591, 0.7233, 0.8959], ["O", 0.8596, 0.3258, 0.8892], ["O", 0.2354, 0.8657, 0.9636], ["O", 0.1241, 0.8685, 0.7352], ["O", 0.6955, 0.355, 0.633], ["O", 0.2369, 0.1792, 0.8499], ["O", 0.8467, 0.1541, 0.9627], ["Al", 0.213, 0.6615, 0.8608], ["Al", 0.9143, 0.5145, 0.8376], ["Al", 0.1885, 0.5253, 0.6452], ["O", 0.092, 0.4771, 0.9108], ["O", 0.1919, 0.8447, 0.6788], ["B", 0.9239, 0.1176, 0.6437], ["O", 0.5122, 0.6439, 0.9213], ["O", 0.5544, 0.2534, 0.8011], ["O", 0.3668, 0.2921, 0.7893], ["Al", 0.6919, 0.9985, 0.9467], ["O", 0.8159, 0.0191, 0.745], ["O", 0.2129, 0.6435, 0.6732], ["B", 0.8723, 0.8633, 0.6933], ["B", 0.4236, 0.2081, 0.7874], ["Al", 0.375, 0.7029, 0.7026], ["O", 0.1878, 0.3649, 0.6323], ["O", 0.219, 0.9717, 0.8266], ["O", 0.873, 0.5655, 0.6678]]}, "structure_after_r2scan": {"lattice_angstrom": [[9.567, 5.524, 0.0], [-9.567, 5.524, 0.0], [0.0, 0.0, 47.247]], "sites_fractional": [["Ga", 0.0011, 0.4977, 0.5923], ["Ga", 0.1657, 0.8252, 0.5968], ["Ga", 0.9933, 0.0016, 0.5959], ["Ga", 0.1662, 0.333, 0.5926], ["Ga", 0.3367, 0.6649, 0.5906], ["Ga", 0.3243, 0.1743, 0.595], ["Ga", 0.5081, 0.4961, 0.5952], ["Ga", 0.659, 0.8267, 0.5959], ["Ga", 0.4984, 0.0019, 0.5877], ["Ga", 0.6694, 0.3367, 0.5934], ["Ga", 0.8351, 0.6721, 0.5954], ["Ga", 0.8331, 0.1613, 0.5926], ["N", 0.1678, 0.6634, 0.5791], ["N", 0.3291, 0.0027, 0.5832], ["N", 0.1585, 0.1645, 0.5792], ["N", 0.3398, 0.4964, 0.5798], ["N", 0.4986, 0.8359, 0.5791], ["N", 0.4994, 0.327, 0.5799], ["N", 0.667, 0.6663, 0.5806], ["N", 0.8233, 0.9898, 0.58], ["N", 0.6676, 0.1686, 0.5804], ["N", 0.8362, 0.5044, 0.5808], ["N", 0.0063, 0.8388, 0.582], ["N", 0.999, 0.3306, 0.5792], ["Ga", 0.1664, 0.6665, 0.5385], ["Ga", 0.3302, 0.0004, 0.5394], ["Ga", 0.1647, 0.1659, 0.5388], ["Ga", 0.3347, 0.4984, 0.5388], ["Ga", 0.501, 0.8327, 0.5379], ["Ga", 0.4995, 0.3328, 0.5391], ["Ga", 0.6668, 0.6666, 0.5396], ["Ga", 0.8322, 0.9975, 0.5393], ["Ga", 0.6685, 0.1686, 0.5383], ["Ga", 0.8341, 0.5019, 0.5392], ["Ga", 0.001, 0.8347, 0.5403], ["Ga", 0.0006, 0.3332, 0.5385], ["N", 0.0, 0.5, 0.5253], ["N", 0.1667, 0.8333, 0.5253], ["N", 0.0, 0.0, 0.5253], ["N", 0.1667, 0.3333, 0.5253], ["N", 0.3333, 0.6667, 0.5253], ["N", 0.3333, 0.1667, 0.5253], ["N", 0.5, 0.5, 0.5253], ["N", 0.6667, 0.8333, 0.5253], ["N", 0.5, 0.0, 0.5253], ["N", 0.6667, 0.3333, 0.5253], ["N", 0.8333, 0.6667, 0.5253], ["N", 0.8333, 0.1667, 0.5253], ["Ga", 0.0, 0.5, 0.4839], ["Ga", 0.1667, 0.8333, 0.4839], ["Ga", 0.0, 0.0, 0.4839], ["Ga", 0.1667, 0.3333, 0.4839], ["Ga", 0.3333, 0.6667, 0.4839], ["Ga", 0.3333, 0.1667, 0.4839], ["Ga", 0.5, 0.5, 0.4839], ["Ga", 0.6667, 0.8333, 0.4839], ["Ga", 0.5, 0.0, 0.4839], ["Ga", 0.6667, 0.3333, 0.4839], ["Ga", 0.8333, 0.6667, 0.4839], ["Ga", 0.8333, 0.1667, 0.4839], ["N", 0.1667, 0.6667, 0.4704], ["N", 0.3333, 1.0, 0.4704], ["N", 0.1667, 0.1667, 0.4704], ["N", 0.3333, 0.5, 0.4704], ["N", 0.5, 0.8333, 0.4704], ["N", 0.5, 0.3333, 0.4704], ["N", 0.6667, 0.6667, 0.4704], ["N", 0.8333, 1.0, 0.4704], ["N", 0.6667, 0.1667, 0.4704], ["N", 0.8333, 0.5, 0.4704], ["N", 0.0, 0.8333, 0.4704], ["N", 1.0, 0.3333, 0.4704], ["Ga", 0.1667, 0.6667, 0.4289], ["Ga", 0.3333, 1.0, 0.4289], ["Ga", 0.1667, 0.1667, 0.4289], ["Ga", 0.3333, 0.5, 0.4289], ["Ga", 0.5, 0.8333, 0.4289], ["Ga", 0.5, 0.3333, 0.4289], ["Ga", 0.6667, 0.6667, 0.4289], ["Ga", 0.8333, 1.0, 0.4289], ["Ga", 0.6667, 0.1667, 0.4289], ["Ga", 0.8333, 0.5, 0.4289], ["Ga", 0.0, 0.8333, 0.4289], ["Ga", 1.0, 0.3333, 0.4289], ["N", 0.0, 0.5, 0.4154], ["N", 0.1667, 0.8333, 0.4154], ["N", 0.0, 0.0, 0.4154], ["N", 0.1667, 0.3333, 0.4154], ["N", 0.3333, 0.6667, 0.4154], ["N", 0.3333, 0.1667, 0.4154], ["N", 0.5, 0.5, 0.4154], ["N", 0.6667, 0.8333, 0.4154], ["N", 0.5, 0.0, 0.4154], ["N", 0.6667, 0.3333, 0.4154], ["N", 0.8333, 0.6667, 0.4154], ["N", 0.8333, 0.1667, 0.4154], ["Ga", 0.0, 0.5, 0.374], ["Ga", 0.1667, 0.8333, 0.374], ["Ga", 0.0, 0.0, 0.374], ["Ga", 0.1667, 0.3333, 0.374], ["Ga", 0.3333, 0.6667, 0.374], ["Ga", 0.3333, 0.1667, 0.374], ["Ga", 0.5, 0.5, 0.374], ["Ga", 0.6667, 0.8333, 0.374], ["Ga", 0.5, 0.0, 0.374], ["Ga", 0.6667, 0.3333, 0.374], ["Ga", 0.8333, 0.6667, 0.374], ["Ga", 0.8333, 0.1667, 0.374], ["N", 0.1667, 0.6667, 0.3604], ["N", 0.3333, 1.0, 0.3604], ["N", 0.1667, 0.1667, 0.3604], ["N", 0.3333, 0.5, 0.3604], ["N", 0.5, 0.8333, 0.3604], ["N", 0.5, 0.3333, 0.3604], ["N", 0.6667, 0.6667, 0.3604], ["N", 0.8333, 1.0, 0.3604], ["N", 0.6667, 0.1667, 0.3604], ["N", 0.8333, 0.5, 0.3604], ["N", 0.0, 0.8333, 0.3604], ["N", 1.0, 0.3333, 0.3604], ["H", 0.3333, 1.0, 0.3388], ["H", 0.1667, 0.1667, 0.3388], ["H", 0.3333, 0.5, 0.3388], ["H", 0.5, 0.8333, 0.3388], ["H", 0.6667, 0.6667, 0.3388], ["H", 0.6667, 0.1667, 0.3388], ["H", 0.8333, 0.5, 0.3388], ["H", 0.0, 0.8333, 0.3388], ["H", 1.0, 0.3333, 0.3388], ["Ga", 0.9976, 0.5019, 0.002], ["Ga", 0.1676, 0.835, 0.0013], ["Ga", 0.0098, 0.9996, 0.997], ["Ga", 0.1559, 0.3277, 0.0012], ["Ga", 0.3286, 0.6649, 0.0015], ["Ga", 0.3368, 0.1702, 0.9995], ["Ga", 0.4978, 0.5009, 0.9972], ["Ga", 0.6706, 0.8351, 0.9986], ["Ga", 0.5018, 0.9998, 0.0008], ["Ga", 0.6709, 0.3396, 0.0009], ["Ga", 0.8359, 0.6703, 0.9992], ["Ga", 0.8358, 0.1662, 0.0026], ["N", 0.1651, 0.6677, 0.0148], ["N", 0.3378, 0.005, 0.0141], ["N", 0.1708, 0.1707, 0.0133], ["N", 0.3295, 0.4965, 0.0117], ["N", 0.4989, 0.8306, 0.0137], ["N", 0.5014, 0.3383, 0.0127], ["N", 0.6634, 0.6646, 0.012], ["N", 0.8419, 0.0008, 0.0133], ["N", 0.6674, 0.1683, 0.013], ["N", 0.8336, 0.5024, 0.015], ["N", 0.0023, 0.8349, 0.014], ["N", 0.9964, 0.3351, 0.0157], ["Ga", 0.1662, 0.6671, 0.0556], ["Ga", 0.3341, 0.001, 0.055], ["Ga", 0.1666, 0.1663, 0.0546], ["Ga", 0.3334, 0.4993, 0.0544], ["Ga", 0.5004, 0.833, 0.0548], ["Ga", 0.4998, 0.3343, 0.0544], ["Ga", 0.6662, 0.6662, 0.0539], ["Ga", 0.8353, 0.9992, 0.0544], ["Ga", 0.6666, 0.1671, 0.055], ["Ga", 0.8336, 0.5009, 0.0554], ["Ga", 0.9999, 0.8338, 0.0547], ["Ga", 0.9995, 0.3338, 0.0561], ["N", 0.0, 0.5, 0.0685], ["N", 0.1667, 0.8333, 0.0685], ["N", 0.0, 0.0, 0.0685], ["N", 0.1667, 0.3333, 0.0685], ["N", 0.3333, 0.6667, 0.0685], ["N", 0.3333, 0.1667, 0.0685], ["N", 0.5, 0.5, 0.0685], ["N", 0.6667, 0.8333, 0.0685], ["N", 0.5, 0.0, 0.0685], ["N", 0.6667, 0.3333, 0.0685], ["N", 0.8333, 0.6667, 0.0685], ["N", 0.8333, 0.1667, 0.0685], ["Ga", 0.0, 0.5, 0.1099], ["Ga", 0.1667, 0.8333, 0.1099], ["Ga", 0.0, 0.0, 0.1099], ["Ga", 0.1667, 0.3333, 0.1099], ["Ga", 0.3333, 0.6667, 0.1099], ["Ga", 0.3333, 0.1667, 0.1099], ["Ga", 0.5, 0.5, 0.1099], ["Ga", 0.6667, 0.8333, 0.1099], ["Ga", 0.5, 0.0, 0.1099], ["Ga", 0.6667, 0.3333, 0.1099], ["Ga", 0.8333, 0.6667, 0.1099], ["Ga", 0.8333, 0.1667, 0.1099], ["N", 0.1667, 0.6667, 0.1235], ["N", 0.3333, 1.0, 0.1235], ["N", 0.1667, 0.1667, 0.1235], ["N", 0.3333, 0.5, 0.1235], ["N", 0.5, 0.8333, 0.1235], ["N", 0.5, 0.3333, 0.1235], ["N", 0.6667, 0.6667, 0.1235], ["N", 0.8333, 1.0, 0.1235], ["N", 0.6667, 0.1667, 0.1235], ["N", 0.8333, 0.5, 0.1235], ["N", 0.0, 0.8333, 0.1235], ["N", 1.0, 0.3333, 0.1235], ["Ga", 0.1667, 0.6667, 0.1649], ["Ga", 0.3333, 1.0, 0.1649], ["Ga", 0.1667, 0.1667, 0.1649], ["Ga", 0.3333, 0.5, 0.1649], ["Ga", 0.5, 0.8333, 0.1649], ["Ga", 0.5, 0.3333, 0.1649], ["Ga", 0.6667, 0.6667, 0.1649], ["Ga", 0.8333, 1.0, 0.1649], ["Ga", 0.6667, 0.1667, 0.1649], ["Ga", 0.8333, 0.5, 0.1649], ["Ga", 0.0, 0.8333, 0.1649], ["Ga", 1.0, 0.3333, 0.1649], ["N", 0.0, 0.5, 0.1785], ["N", 0.1667, 0.8333, 0.1785], ["N", 0.0, 0.0, 0.1785], ["N", 0.1667, 0.3333, 0.1785], ["N", 0.3333, 0.6667, 0.1785], ["N", 0.3333, 0.1667, 0.1785], ["N", 0.5, 0.5, 0.1785], ["N", 0.6667, 0.8333, 0.1785], ["N", 0.5, 0.0, 0.1785], ["N", 0.6667, 0.3333, 0.1785], ["N", 0.8333, 0.6667, 0.1785], ["N", 0.8333, 0.1667, 0.1785], ["Ga", 0.0, 0.5, 0.2199], ["Ga", 0.1667, 0.8333, 0.2199], ["Ga", 0.0, 0.0, 0.2199], ["Ga", 0.1667, 0.3333, 0.2199], ["Ga", 0.3333, 0.6667, 0.2199], ["Ga", 0.3333, 0.1667, 0.2199], ["Ga", 0.5, 0.5, 0.2199], ["Ga", 0.6667, 0.8333, 0.2199], ["Ga", 0.5, 0.0, 0.2199], ["Ga", 0.6667, 0.3333, 0.2199], ["Ga", 0.8333, 0.6667, 0.2199], ["Ga", 0.8333, 0.1667, 0.2199], ["N", 0.1667, 0.6667, 0.2334], ["N", 0.3333, 1.0, 0.2334], ["N", 0.1667, 0.1667, 0.2334], ["N", 0.3333, 0.5, 0.2334], ["N", 0.5, 0.8333, 0.2334], ["N", 0.5, 0.3333, 0.2334], ["N", 0.6667, 0.6667, 0.2334], ["N", 0.8333, 1.0, 0.2334], ["N", 0.6667, 0.1667, 0.2334], ["N", 0.8333, 0.5, 0.2334], ["N", 0.0, 0.8333, 0.2334], ["N", 1.0, 0.3333, 0.2334], ["H", 0.3333, 1.0, 0.255], ["H", 0.1667, 0.1667, 0.255], ["H", 0.3333, 0.5, 0.255], ["H", 0.5, 0.8333, 0.255], ["H", 0.6667, 0.6667, 0.255], ["H", 0.6667, 0.1667, 0.255], ["H", 0.8333, 0.5, 0.255], ["H", 0.0, 0.8333, 0.255], ["H", 1.0, 0.3333, 0.255], ["B", 0.2819, 0.8792, 0.8992], ["Al", 0.3786, 0.2654, 0.6891], ["O", 0.1247, 0.3321, 0.8121], ["B", 0.878, 0.6944, 0.6583], ["O", 0.427, 0.3147, 0.7251], ["O", 0.9227, 0.8012, 0.6791], ["Al", 0.2381, 0.5506, 0.7512], ["Al", 0.0645, 0.2054, 0.8398], ["O", 0.1338, 0.7936, 0.7767], ["O", 0.0506, 0.2899, 0.8702], ["O", 0.5874, 0.7379, 0.752], ["O", 0.4886, 0.5074, 0.821], ["O", 0.5199, 0.8759, 0.7133], ["B", 0.5714, 0.6594, 0.8201], ["Al", 0.1397, 0.4928, 0.9451], ["O", 0.0734, 0.4255, 0.7595], ["Al", 0.112, 0.9247, 0.6994], ["B", 0.5028, 0.6058, 0.7445], ["O", 0.9918, 0.4998, 0.9624], ["O", 0.2285, 0.712, 0.8247], ["O", 0.5406, 0.5122, 0.7541], ["Al", 0.8261, 0.681, 0.7999], ["Al", 0.9939, 0.3644, 0.7913], ["O", 0.3807, 0.5666, 0.7278], ["O", 0.2871, 0.6547, 0.9622], ["O", 0.3828, 0.9759, 0.7258], ["O", 0.7096, 0.7162, 0.8163], ["O", 0.2676, 0.9768, 0.9137], ["O", 0.0836, 0.3203, 0.964], ["O", 0.3915, 0.8463, 0.7774], ["O", 0.0158, 0.0397, 0.8251], ["O", 0.228, 0.8227, 0.8745], ["B", 0.0353, 0.8, 0.7589], ["O", 0.2465, 0.6904, 0.7312], ["Al", 0.7119, 0.3911, 0.8899], ["O", 0.0822, 0.0193, 0.9618], ["Al", 0.2768, 0.1539, 0.7398], ["O", 0.9764, 0.9765, 0.708], ["O", 0.7396, 0.4921, 0.8028], ["O", 0.1921, 0.7697, 0.6316], ["Al", 0.9793, 0.1023, 0.7314], ["O", 0.5793, 0.8483, 0.8775], ["Al", 0.8876, 0.1969, 0.8901], ["O", 0.2706, 0.4552, 0.9281], ["B", 0.14, 0.0506, 0.8322], ["O", 0.4542, 0.6846, 0.6738], ["O", 0.5311, 0.3184, 0.6698], ["B", 0.9668, 0.2187, 0.9486], ["Al", 0.3129, 0.4184, 0.8028], ["O", 0.9634, 0.6966, 0.8234], ["O", 0.8059, 0.2689, 0.7734], ["O", 0.9311, 0.4169, 0.8181], ["O", 0.2954, 0.2246, 0.6305], ["O", 0.8683, 0.5222, 0.9109], ["Al", 0.2203, 0.0131, 0.9462], ["O", 0.5027, 0.7302, 0.8232], ["O", 0.3598, 0.8185, 0.9132], ["Al", 0.5775, 0.4008, 0.8288], ["Al", 0.1419, 0.8067, 0.8141], ["Al", 0.8565, 0.4243, 0.6536], ["O", 0.984, 0.0566, 0.6319], ["O", 0.3508, 0.6423, 0.629], ["Al", 0.2817, 0.8473, 0.751], ["O", 0.3724, 0.1751, 0.9598], ["O", 0.8591, 0.7287, 0.6318], ["B", 0.6889, 0.9724, 0.8836], ["Al", 0.3759, 0.7307, 0.8025], ["O", 0.6417, 0.3703, 0.7481], ["Al", 0.7857, 0.1771, 0.7418], ["Al", 0.6954, 0.3426, 0.7807], ["B", 0.9557, 0.4741, 0.895], ["O", 0.6804, 0.3766, 0.9621], ["O", 0.351, 0.1093, 0.768], ["O", 0.5563, 0.4756, 0.6314], ["Al", 0.8509, 0.5212, 0.948], ["O", 0.7235, 0.4512, 0.855], ["B", 0.1912, 0.7636, 0.6609], ["O", 0.5146, 0.973, 0.9612], ["Al", 0.35, 0.8301, 0.9498], ["B", 0.9178, 0.2434, 0.6884], ["B", 0.5101, 0.9958, 0.7213], ["B", 0.2565, 0.3056, 0.6457], ["Al", 0.5168, 0.3303, 0.9441], ["O", 0.8748, 0.33, 0.6798], ["O", 0.5682, 0.3343, 0.9105], ["O", 0.6828, 0.8581, 0.9613], ["O", 0.9792, 0.2018, 0.9215], ["B", 0.3372, 0.2788, 0.8632], ["O", 0.455, 0.2896, 0.8537], ["O", 0.6001, 0.7946, 0.6326], ["O", 0.6326, 0.1168, 0.724], ["O", 0.1338, 0.1693, 0.748], ["O", 0.7999, 0.0559, 0.8669], ["B", 0.4778, 0.7121, 0.6464], ["O", 0.321, 0.3629, 0.8816], ["O", 0.8604, 0.667, 0.9622], ["Al", 0.6681, 0.8724, 0.7288], ["O", 0.0117, 0.4793, 0.6315], ["O", 0.8326, 0.1585, 0.6306], ["B", 0.5856, 0.3867, 0.6458], ["O", 0.2856, 0.3368, 0.6729], ["O", 0.4674, 0.4651, 0.955], ["O", 0.2507, 0.1008, 0.7025], ["O", 0.006, 0.5513, 0.8681], ["O", 0.2899, 0.5958, 0.8757], ["O", 0.3226, 0.5637, 0.7844], ["O", 0.9045, 0.7574, 0.7673], ["O", 0.7325, 0.8249, 0.6997], ["B", 0.5424, 0.4009, 0.742], ["O", 0.9531, 0.1634, 0.6719], ["B", 0.4137, 0.5249, 0.9339], ["Al", 0.2006, 0.4168, 0.8907], ["O", 0.9329, 0.2295, 0.7172], ["O", 0.701, 0.0383, 0.9106], ["Al", 0.4394, 0.7217, 0.8948], ["O", 0.8366, 0.3263, 0.8892], ["O", 0.2238, 0.8671, 0.9636], ["O", 0.1035, 0.8543, 0.7337], ["O", 0.6924, 0.3581, 0.633], ["O", 0.2076, 0.1746, 0.8506], ["O", 0.8351, 0.1518, 0.9624], ["Al", 0.1874, 0.6615, 0.8605], ["Al", 0.8878, 0.5205, 0.8368], ["Al", 0.1838, 0.5307, 0.6457], ["O", 0.0722, 0.4781, 0.9102], ["O", 0.1863, 0.858, 0.6768], ["B", 0.9219, 0.1243, 0.6439], ["O", 0.4947, 0.6441, 0.9205], ["O", 0.5333, 0.2574, 0.8013], ["O", 0.3313, 0.2782, 0.7939], ["Al", 0.6801, 0.9965, 0.9461], ["O", 0.8039, 0.023, 0.746], ["O", 0.2056, 0.6515, 0.673], ["B", 0.8639, 0.8644, 0.695], ["B", 0.4002, 0.2081, 0.7885], ["Al", 0.3682, 0.7028, 0.7037], ["O", 0.1835, 0.3689, 0.6325], ["O", 0.1986, 0.9751, 0.8254], ["O", 0.869, 0.575, 0.6665]]}, "definitions": "The barrier for holes is the channel's valence edge less the insulator's, and that for electrons is the insulator's conduction edge less the channel's. By our own rule, the glass's valence edge passes over one filled level for every 20 anions, which in oxides usually puts it 0.2 to 0.7 eV under the highest, and with nitrogen can put it further. Its conduction edge passes over up to as many empty levels that are spread over fewer than ten atoms.", "run_times": ["r²SCAN and HSE06 on the channel's crystal (4 atoms): 11 s on 16 vCPUs (Intel Xeon).", "melt, quench and vibrations of the glass with PET-MAD, 6 runs (125 atoms): 1,230 to 2,895 s each on 4 vCPUs (AMD EPYC, Intel Xeon).", "r²SCAN relaxation of the glass in the DFT code, 6 runs (125 atoms): 151 to 278 s each on 16 vCPUs (AMD EPYC).", "levels of the glass in the DFT code, once with HSE06 and twice with dielectric-dependent PBE0, 6 runs (125 atoms): 172 to 465 s each on 16 vCPUs (AMD EPYC, Intel Xeon).", "melt and quench of the insulator on the channel with PET-MAD, 10 runs (307 atoms): 776 to 2,250 s each on 16 vCPUs (AMD EPYC, Intel Xeon).", "r²SCAN relaxation of the stack in the DFT code, 10 runs (397 atoms): 310 to 923 s each on 16 vCPUs (AMD EPYC)."]}